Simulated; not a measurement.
{"formula": "Cr2Rh9Pt", "space_group": "P-1", "property": "magnetic ground state among collinear orders", "method": {"name": "r²SCAN", "program": "dft", "known_error": "On metals of V to Ni other than oxides and halides in our tests, it told rightly whether a magnet has a net moment or is an antiferromagnet in 82 of 96, made strong magnets' net moments 14% too large on average, and gave moments to 13 of 22 that have no magnetic order. Its competing phases and elements may have used any of our builds. Put on one zero, their energies agreed within 0.13 meV per atom in nine of ten, but about one magnetic run in fifty ended in another state."}, "notes": ["The moments are spins alone, and a site's is that within a sphere whose radius is about 0.4 of its atom's shortest bond.", "A label such as Rh1 counts that element's sites, in the structure's order.", "The values with spin–orbit coupling rest on a further run, with no atom moved and the spins started along c. All the others leave it out.", "r²SCAN puts the magnetic metals Cr, Fe and Co too low in energy beside many of their compounds, so one that has been made can seem unstable, most of all where that element is among its competing phases.", "Plain r²SCAN's moments in the antiferromagnetic metals that we tested were about right where the measured ones are large, but 1 to 2 μB too high where those are about 2 μB or less. Plain r²SCAN also gives moments, small or large, to many metals that have no magnetic order."], "caution": "Some of these results are doubtful; see the notes after them.", "values": {"magnetic_order": "antiferromagnetic", "kind_of_order_is_decided_in_this_method": true, "net_moment_μB_per_formula_unit": 0.0, "site_moments_μB": {"Cr": [2.68, -2.68], "Rh1": [0.05, -0.05], "Rh2": [0.12, -0.12], "Rh4": [0.22, -0.22]}, "with_spin_orbit": {"sizes_of_spin_moments_μB": {"Cr": 2.68, "Rh": {"from": 0.01, "to": 0.22}}}, "without_it_on_the_same_k_points": {"sizes_of_spin_moments_μB": {"Cr": 2.68, "Rh": {"from": 0.01, "to": 0.22}}}, "list_of_orders": [{"order": "the ground state's order (spins opposed in all of the Cr–Cr pairs at 2.80 Å, none at 3.73 Å, all at 4.58 Å and all at 5.35 Å)", "energy_meV_per_magnetic_atom": -50}, {"order": "spins opposed in all of the Cr–Cr pairs at 2.80 Å, all at 3.73 Å, none at 4.58 Å and none at 5.35 Å", "energy_meV_per_magnetic_atom": -45}, {"order": "spins opposed in all of the Cr–Cr pairs at 2.80 Å, none at 3.73 Å, all at 4.58 Å and none at 5.35 Å", "energy_meV_per_magnetic_atom": -38}, {"order": "spins opposed in all of the Cr–Cr pairs at 2.80 Å, all at 3.73 Å, none at 4.58 Å and all at 5.35 Å", "energy_meV_per_magnetic_atom": -22}, {"order": "parallel spins", "energy_meV_per_magnetic_atom": 0}]}, "structure": {"cell": {"a": 4.655, "b": 6.027, "c": 6.579, "alpha": 68.62, "beta": 90, "gamma": 74.98}, "sites": [["Cr", "2i", 0.415, 0.2514, 0.9198], ["Rh", "1a", 0, 0, 0], ["Rh", "2i", 0.0875, 0.2506, 0.5872], ["Rh", "2i", 0.1628, 0.4986, 0.1644], ["Rh", "2i", 0.2526, 0.7546, 0.756], ["Rh", "2i", 0.3319, 0.0038, 0.3278], ["Pt", "1h", 0.5, 0.5, 0.5]], "relaxed_in": "r²SCAN", "starting_structure": "a calculated one from the Alexandria database"}, "ground_state": {"method": "r²SCAN", "program": "dft", "energy_above_hull_meV_per_atom": 29}, "notes_on_the_results": {"notes": ["By their coarse meshes of k-points, the list's energies can be several meV off.", "Spins are opposed in all of the Cr–Cr pairs at 2.71 Å and in none at 3.78 Å. The spins form alternating (1 −1 1) layers, 2.5 Å apart.", "This is the lowest state found from 18 collinear starts. The list's distances and energies, per Cr, are from rougher runs with fewer k-points, on the structure relaxed from parallel spins. With the two compared states relaxed and with the full k-points, this state lies 60 meV per Cr below parallel spins. The list leaves out further states, from +6.1 up."]}}